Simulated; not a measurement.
{"formula": "Rb2CO3", "space_group": "P2_1/c", "property": "relaxed structure and ground state", "method": {"name": "BEEF-vdW", "program": "VASP 6.6.1", "in_general": "The crystal is relaxed with density functional theory in VASP, a plane-wave PAW code, using BEEF-vdW, a nonlocal van der Waals functional that was trained on molecules, solids and surfaces, with spin. DFT starts from a learned potential's guess (PET-MAD or PET-OMat) where that lies near the starting structure, and from the starting structure too where the guess goes far. A few collinear magnetic orders are tried wherever a moment survives, and the relaxation keeps the starting symmetry unless such an order lowers it. All this is at 0 K, for perfectly ordered crystals, without zero-point energy, spin–orbit coupling or a Hubbard U. VASP gives the energies, forces and stresses, and our own optimiser moves the atoms and the cell, with the stress corrected for the finite cutoff."}, "values": {"volume_Å3_per_atom": 19.39, "density_g_per_cm3": 3.3, "formation_energy_eV_per_atom": -1.783, "band_gap_eV": 3.33, "least_direct_gap_eV": 3.33, "magnetic_order": "none"}, "structure": {"cell": {"a": 6.03, "b": 10.326, "c": 7.536, "beta": 97.21}, "sites": [["Rb", "4e", 0.2401, 0.2272, 0.4743], ["Rb", "4e", 0.2576, 0.5826, 0.3059], ["C", "4e", 0.2535, 0.5824, 0.7457], ["O", "4e", 0.089, 0.6343, 0.8168], ["O", "4e", 0.2403, 0.0375, 0.1902], ["O", "4e", 0.4317, 0.65, 0.7266]], "relaxed_in": "BEEF-vdW", "starting_structure": "a measured one from the Crystallography Open Database", "before_relaxation": {"space_group": "P2_1/c", "cell": {"a": 5.875, "b": 10.129, "c": 7.307, "beta": 97.29}, "sites": [["Rb", "4e", 0.2386, 0.2344, 0.4765], ["Rb", "4e", 0.2568, 0.5824, 0.2965], ["C", "4e", 0.2623, 0.5824, 0.7557], ["O", "4e", 0.1015, 0.6343, 0.8344], ["O", "4e", 0.2449, 0.0373, 0.1994], ["O", "4e", 0.4406, 0.6501, 0.7333]]}}, "measured": ["Measured at an unlisted temperature: a = 5.875 Å, b = 10.129 Å, c = 7.307 Å and β = 97.29° (Chemistry - A European Journal 11, 1119, 2005; COD 1536449). The relaxed volume is 7.9% larger. In the measured cell, the relaxed fractional coordinates put every atom within 0.14 Å of its measured place."], "notes_on_the_results": {"notes": ["Relaxed Rb₂CO₃: space group P2_1/c, 24 atoms in the primitive cell, 19.39 Å³ per atom, 3.30 g/cm³", "Neighbours: Rb1 has 6 O at 2.85 to 3.12 Å [RbO₆ octahedron, angles 81 to 109°]. Rb2 has 9 O (8 at 3.04 to 3.29 and 1 at 3.74 Å) and 4 C at 3.32 to 3.50 Å [1 more O at 4.14 Å]. C has 3 O (2 at 1.30 and 1 at 1.31 Å) and 1 Rb at 3.32 Å. O1 has 1 C at 1.30 Å and 5 Rb (4 at 2.85 to 3.12 and 1 at 3.74 Å). O2 has 1 C at 1.31 Å and 5 Rb at 2.90 to 3.16 Å. O3 has 1 C at 1.30 Å and 5 Rb at 2.92 to 3.29 Å. The shortest Rb–Rb distance is 3.76 Å.", "DFT ends in this structure both from the starting structure and from a learned potential's guess.", "Formation energy: −1.783 eV per atom, from bcc Rb (space group Im-3m), graphite (space group P6_3/mmc) and O₂ molecules.", "Magnetism: no moments survive from a start with parallel spins.", "Band gap (BEEF-vdW): 3.33 eV, direct, at Γ."]}, "run_times": {"this_calculation": ["VASP, BEEF-vdW single point, 3 runs (24 atoms): from 1.8 min (12 k-points, spin-polarised, light settings) to 5.7 min (40 k-points) on 32 vCPUs, summing to 9.3 min.", "The learned potential PET-OMat, finite-difference Hessian to precondition DFT's relaxation, 2 runs (24 atoms): 10 s each on 4 vCPUs (Intel Xeon).", "VASP, BEEF-vdW relaxation, 2 runs (24 atoms): 6.8 min (12 k-points, 5 steps) and 11 min (8 k-points, 6 steps) on 32 vCPUs (AMD EPYC).", "VASP, BEEF-vdW single point with band energies (24 atoms, 24 k-points, bands at 101 k-points): 8.8 min on 32 vCPUs (AMD EPYC).", "Together these used 19 vCPU-hours."]}}